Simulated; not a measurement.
{"formula": "Sc3PdZn8", "space_group": "R3m", "property": "Bader charges", "method": {"name": "r²SCAN, with Bader's analysis of the density", "program": "our DFT code", "known_error": "In our tests on over 100 crystals, our DFT code's and VASP's mean charges of an element differed by 0.01 e in the median, and by about 0.3 e at most, in perchlorates, where our DFT code's match a calculation with all the electrons."}, "notes": ["Sites are numbered by element in the order of the structure's list, and are given only where an element's atoms differ by 0.05 e or more.", "A Bader charge is not an oxidation state: in a salt it's usually smaller, and in an alloy it also counts how the atoms share the space.", "Our own script averages the atoms' charges, and gives any maximum of the density on a bond between two like atoms of a non-metal or metalloid to those atoms.", "Electrons between the atoms, as in an electride, count as an atom's unless the density has a maximum there."], "values": {"mean_charges_e": {"Sc": 1.48, "Pd": -0.76, "Zn": -0.46}, "charges_of_unlike_sites_e": {"Sc1": 1.54, "Sc2": 1.44, "Sc3": 1.47, "Zn1": -0.17, "Zn2": -0.8, "Zn3": -0.37, "Zn4": -0.54}, "mean_basin_volumes_Å3": {"Sc": 11.9, "Pd": 21.3, "Zn": 16.5}}, "structure": {"cell": {"a": 5.093, "c": 25.237}, "sites": [["Sc", "3a", 0, 0, 0], ["Sc", "3a", 0, 0, 0.1255], ["Sc", "3a", 0, 0, 0.5097], ["Pd", "3a", 0, 0, 0.6244], ["Zn", "3a", 0, 0, 0.3145], ["Zn", "3a", 0, 0, 0.8161], ["Zn", "9b", 0.1665, 0.8335, 0.8996], ["Zn", "9b", 0.1671, 0.8329, 0.3976]], "relaxed_in": "r²SCAN", "starting_structure": "a calculated one from the Alexandria database"}, "ground_state": {"method": "r²SCAN", "program": "our DFT code", "energy_above_hull_meV_per_atom": 16, "magnetic_order": "none"}, "run_times": {"this_property": ["Our DFT code, r²SCAN single point with Bader charges (12 atoms, 500 k-points): 51 s on 4 vCPUs (AMD EPYC)."]}}